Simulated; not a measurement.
{"formula": "RbSi", "space_group": "I4_1/acd", "property": "Bader charges", "method": {"name": "r²SCAN, with Bader's analysis of the density", "program": "our DFT code", "known_error": "In our tests on over 100 crystals, our DFT code's and VASP's mean charges of an element differed by 0.01 e in the median, and by about 0.3 e at most, in perchlorates, where our DFT code's match a calculation with all the electrons."}, "notes": ["A Bader charge is not an oxidation state: in a salt it's usually smaller, and in an alloy it also counts how the atoms share the space.", "Our own script averages the atoms' charges, and gives any maximum of the density on a bond between two like atoms of a non-metal or metalloid to those atoms.", "The remaining notes are on the crystal's structure and ground state.", "A real form can lie above another if it is made at high pressure or temperature. DFT can also misrank two forms, as r²SCAN puts rutile above anatase, and hcp Co above bcc.", "The gap in r²SCAN is typically 20 to 30% too narrow, by our tests."], "caution": "The crystal's structure or ground state is in some doubt; see the notes after the results.", "values": {"mean_charges_e": {"Rb": 0.73, "Si": -0.73}, "mean_basin_volumes_Å3": {"Rb": 30.7, "Si": 36.4}}, "structure": {"origin_choice": 2, "cell": {"a": 10.97, "c": 17.865}, "sites": [["Rb", "16e", 0.1436, 0, 0.25], ["Rb", "16f", 0.1208, 0.3708, 0.125], ["Si", "32g", 0.0592, 0.1566, 0.4225]], "relaxed_in": "r²SCAN", "starting_structure": "a calculated one from the Materials Project"}, "ground_state": {"method": "r²SCAN", "program": "our DFT code", "energy_above_hull_meV_per_atom": 13, "magnetic_order": "none"}, "notes_on_the_results": {"notes": ["The remaining notes are on the crystal's structure and ground state.", "The crystal lies 13 meV per atom above another structure of this formula, a measured one (COD 8102922) in space group P-43n."]}, "run_times": {"this_property": ["Our DFT code, r²SCAN single point with Bader charges (32 atoms, 75 k-points): 16 s on 16 vCPUs (AMD EPYC)."]}}